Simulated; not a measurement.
{"property": "core-level binding energies and their shifts (XPS)", "surface": "α-cristobalite SiO₂(101) with 4.9 single silanols per nm²", "species": "What this step leaves on the surface.", "step": "First ligand exchange, on α-cristobalite SiO₂(101) with 4.9 single silanols per nm²: VCl₄ binds at O–H and loses Cl as HCl", "equation": "O–H* + VCl₄ → O–VCl₃* + HCl", "notation": "A star marks what is bound to the surface.", "molecules": ["VCl₄, vanadium tetrachloride", "HCl, hydrogen chloride"], "structure_from": "r²SCAN+rVV10 in our DFT code relaxed it, after a search with a learned potential. In that functional the step's energy is -0.23 eV, where a negative one is downhill. That doesn't show that the step occurs, and the product may have lower forms.", "series": ["Core levels after a step on several surfaces: VCl₄ binds at X–H and loses Cl as HCl, changing the surface", "Core levels after a step on α-cristobalite SiO₂(101) with 4.9 single silanols per nm²: MCl₄ binds at O–H and loses Cl as HCl, changing the central atom M", "Core levels after a step on α-cristobalite SiO₂(101) with 4.9 single silanols per nm²: VL₄ binds at O–H and loses L as HL, changing the ligand L", "Core levels after a step on α-cristobalite SiO₂(101) with 4.9 single silanols per nm²: a precursor of V binds at O–H and loses Cl as HCl, changing the rest of the precursor"], "slab": "The slab was cut from the bulk crystal, with two sheets of tetrahedra. Its lowest layers are held at the bulk's places, and their cut bonds are capped with H. Its top was annealed with the learned potential PET-MAD-S 1.6, and r²SCAN+rVV10 then chose among several forms. Here its cell has 64 O, 32 Si, 15 H, V and 3 Cl in all, on 1.63 nm², which makes 0.61 of the added species per nm².", "definition": "A binding energy is the energy that takes one electron out of that atom's core shell, with the other electrons relaxed and the nuclei held, as in the main line of an X-ray photoelectron spectrum (XPS). It counts from the clean face's vacuum level, with the substrate's own lines held where they are on the clean face, as spectra are aligned in practice. A measured spectrum counts from the sample's Fermi level, and so lies several eV lower, so it's the distances between the lines here, the substrate's included, that compare with one. A shift is this line less the other, so that a positive one is a higher binding energy. Its initial-state part is the change in the depth of the shell's Kohn–Sham level without a hole, and its final-state part is the rest, which is negative where the hole is better screened. Satellites, multiplets and vibrations are left out.", "method": "Plane-wave PAW DFT in VASP 6.6.1, in r²SCAN, HSE06 and PBEsol, all on that one structure, with a cutoff of 450 eV, real-space projectors, Gaussian smearing of 0.05 eV, the Γ point, and the Coulomb kernel cut off across the vacuum. The PAW files are O, Si_GW, H, V_sv and Cl_GW. Each energy is the difference of two self-consistent total energies, with and without the hole (ΔSCF). The hole is spherical and has no spin, and the rest of the core is frozen. The runs are spin-polarised, with the total moment held at 1 μB. The electron leaves the slab. Our own classical correction turns the thin slab, with a hole in every cell, into a thick solid with one hole. It treats the hole as a charge in a layered dielectric (after Komsa and Pasquarello, Phys. Rev. Lett. 110, 095505, 2013), whose permittivity is the slab's own answer to a field in r²SCAN. With a hole the bands' fillings are held, with few or no empty bands, so VASP's warnings of too few bands and of their order are expected. The energy is minimised until a step gains under 3 meV, or for at most 21 steps (twice, if those still gain over 30), in PBEsol from the ground state's orbitals, and then in each other functional from the last one's. That aims at the state which grows out of the ground state, though where the hole pulls an empty level down, electrons can drift into it. Charges are Bader's, from critic2, and count the hole's own. They're only a rough guide to a shift, since a hole makes its atom's basin swell, and the border between two atoms of one element moves easily. So a species' gain of Bader electrons overstates what the hole draws from the slab, most of all where its atom is bonded to the surface. A bond here is a distance within about 0.4 Å of the sum of two covalent radii.", "scale": "The calculation gives only differences, so each functional is made to match one measured line of each element, which no shift depends on: V 2p3/2 at 512.1 eV from the Fermi level in vanadium (as given by the X-Ray Data Booklet), with HSE06 made to match r²SCAN on VOCl3 gas instead; Cl 2p3/2 at 207.39 eV in HCl gas (as given by Beach, 1985); O 1s at 539.9 eV in H2O gas (as given by Ozaki et al., 2016); Si 2p3/2 at 107.1 eV in SiH4 gas (our estimate from the 107.3 eV that Ozaki et al., 2016 give for Si 2p, which we take for the doublet's centre). ", "known_errors": "Our lab check was on OH, water and small molecules on oxides, half of them on TiO₂. r²SCAN missed 14 measured shifts between two lines of one element in one sample by 0.30 eV on average, or 11% of their mean size (HSE06 by 0.31 eV and PBEsol by 0.29 eV), and by 1.1 at most, and had the right sign in 14 of the 14 of 0.2 eV or more. It missed 4 distances between lines of unlike elements by 0.34 eV on average, or 0.16% (HSE06 by 0.26 eV and PBEsol by 0.53 eV), and by 0.5 at most. That met our own marks. It had no case like this one, with such a species on this sort of substrate, so these values' errors may be larger. A transition metal's own line in a compound is less sure: r²SCAN missed 6 measured shifts of Ti, Cr, Fe and Co between gases by 0.45 eV on average, or 18% (HSE06 by 0.30 eV). The scale of V is set in a metallic crystal, and carries over to other materials less well. On such scales r²SCAN's binding energies of gases were off from measurements by -0.1 to +0.1 eV for Sn, -1.2 to -0.3 eV for Ti, -1.1 to -0.3 eV for Cr, +0.3 to +0.4 eV for Fe and +0.2 to +0.9 eV for Co (at most 0.3%), and no other element was tested. A distance between such a line and another element's has that error too, and shifts between like compounds should be surer. On the molecules by which we chose the PAW files, r²SCAN's shifts differed on average from those of all-electron PySCF, whose whole core relaxes, by 0.21 eV for V (5%; 2 molecules; 0.01 eV in the final-state part alone), 0.09 eV for Cl (3%; 7 molecules; 0.03 eV in the final-state part alone), 0.03 eV for O (2%; 8 molecules; 0.05 eV in the final-state part alone) and 0.18 eV for Si (7%; 6 molecules; 0.11 eV in the final-state part alone). In tests on a few insulators and semiconductors, a line moved by 0.03 eV on average and 0.16 at most with the holes twice as far apart, at the same coverage (21 holes, in PBEsol); by 0.03 eV on average and 0.10 at most with a thicker slab (9 holes, in PBEsol); by 0.01 eV on average and 0.08 at most with a finer k-mesh (15 holes, in PBEsol); by 0.03 eV on average and 0.13 at most with a cutoff of 600 eV and exact projectors (9 holes, in r²SCAN). Between our thin slabs of one compound, the distance of the substrate's own lines from each other varies by up to about 0.4 eV (0.7 in SrTiO₃). No shift of a surface species from a free molecule was checked against measurements, and such a one also has the error of the face's vacuum level. The lines are for this coverage, and include the field of the species in the other cells. In three PBEsol tests outside metals, a quarter of the coverage moved a line by 0.14 to 0.37 eV, or 14 to 27% of the species' change to the vacuum level. A line also depends on its structure: bonds 0.02 Å shorter moved one molecule's Hf 4f by 0.22 eV.", "substrate": {"about": "Its own lines are of a hole on one atom near the clean slab's middle, which is only 4 Å under its outermost atoms, moved by their initial-state shifts to the mean of that element's atoms there.", "binding_energy_eV": {"Si 2p3/2": {"r²SCAN": 108.64, "HSE06": 108.69, "PBEsol": 108.4}, "O 1s": {"r²SCAN": 537.97, "HSE06": 537.95, "PBEsol": 537.94}}, "electronic_permittivity_in_the_slab's_middle_in_r²SCAN": 2.2, "change_of_the_vacuum_level_from_the_clean_face's_in_r²SCAN_eV": 0.46}, "lines": [{"line": "V 2p3/2", "atom": "V1", "which_is": "V in Cl3V, bonded to 3 Cl, and to 2 O of the surface", "atoms_like_it_with_itself": 1, "bond_lengths_ang": {"Cl": [2.19, 2.2, 2.22], "surface O": [1.73, 2.26]}, "height_over_the_clean_face's_outermost_heavy_atom_ang": 1.1, "rerun": "So r²SCAN and HSE06 were run again from r²SCAN's own ground state, which stops sooner, with less of that transfer, and those are the values here. Where a transfer is real, the first value may be the better one. PBEsol's correction for the images takes the new dipole too. At first r²SCAN gave 522.40 eV.", "doubt": "Its energy was slow to settle, probably as electrons drifted into a level that the hole pulls down. So every functional's value may include some or all of that transfer, and a measured line may be split, or lie higher. The atom has a moment, so its measured line is split by the hole's spin, and this is only about the mean of those parts.", "binding_energy_eV": {"r²SCAN": 522.62, "HSE06": 522.55, "PBEsol": 522.09}, "shifts": [{"from": "free VOCl3's V bonded to O and 3 Cl", "eV": {"r²SCAN": -1.81, "HSE06": -1.88, "PBEsol": -1.83}, "initial-state_part_in_r²SCAN_eV": -0.8, "final-state_part_in_r²SCAN_eV": -1.01}], "in_r²SCAN": {"bader_charge_without_and_with_the_hole_e": [1.95, 1.7], "species'_gain_of_bader_electrons_with_the_hole": 0.46, "moment_without_and_with_the_hole_muB": [0.98, 1.3], "correction_for_the_hole's_images_already_included_eV": 2.15}}, {"line": "Cl 2p3/2", "atom": "Cl2", "which_is": "Cl in Cl3V, bonded to V", "atoms_like_it_with_itself": 1, "bond_lengths_ang": {"V": [2.19]}, "height_over_the_clean_face's_outermost_heavy_atom_ang": 2.4, "binding_energy_eV": {"r²SCAN": 204.17, "HSE06": 204.23, "PBEsol": 204.2}, "shifts": [{"from": "free HCl's Cl bonded to H", "eV": {"r²SCAN": -3.22, "HSE06": -3.16, "PBEsol": -3.19}, "initial-state_part_in_r²SCAN_eV": -0.74, "final-state_part_in_r²SCAN_eV": -2.48}], "in_r²SCAN": {"bader_charge_without_and_with_the_hole_e": [-0.48, 0.11], "species'_gain_of_bader_electrons_with_the_hole": 0.22, "correction_for_the_hole's_images_already_included_eV": 2.23}}, {"line": "Cl 2p3/2", "atom": "Cl3", "which_is": "Cl in Cl3V, bonded to V", "atoms_like_it_with_itself": 2, "bond_lengths_ang": {"V": [2.22]}, "hydrogen_bonds": ["accepted from O, 2.25 Å from the H"], "height_over_the_clean_face's_outermost_heavy_atom_ang": 1.5, "binding_energy_eV": {"r²SCAN": 204.6, "HSE06": 204.67, "PBEsol": 204.61}, "shifts": [{"from": "free HCl's Cl bonded to H", "eV": {"r²SCAN": -2.78, "HSE06": -2.72, "PBEsol": -2.78}, "initial-state_part_in_r²SCAN_eV": -0.32, "final-state_part_in_r²SCAN_eV": -2.46}], "in_r²SCAN": {"bader_charge_without_and_with_the_hole_e": [-0.53, 0.09], "species'_gain_of_bader_electrons_with_the_hole": 0.2, "correction_for_the_hole's_images_already_included_eV": 2.18}}, {"line": "O 1s", "atom": "O4", "which_is": "surface O bonded to H and Si, and to V of the species", "atoms_like_it_with_itself": 1, "bond_lengths_ang": {"H": [0.97], "Si": [1.66], "species V": [2.26]}, "hydrogen_bonds": ["donated to O, 2.24 Å from the H"], "height_over_the_clean_face's_outermost_heavy_atom_ang": -0.1, "binding_energy_eV": {"r²SCAN": 538.99, "HSE06": 539.04, "PBEsol": 538.89}, "shifts": [{"from": "the substrate's own line", "eV": {"r²SCAN": 1.02, "HSE06": 1.08, "PBEsol": 0.95}, "initial-state_part_in_r²SCAN_eV": 0.97, "final-state_part_in_r²SCAN_eV": 0.05}], "in_r²SCAN": {"bader_charge_without_and_with_the_hole_e": [-1.46, -0.95], "correction_for_the_hole's_images_already_included_eV": 2.06}}, {"line": "O 1s", "atom": "O5", "which_is": "surface O bonded to Si, and to V of the species", "atoms_like_it_with_itself": 1, "bond_lengths_ang": {"Si": [1.64], "species V": [1.73]}, "height_over_the_clean_face's_outermost_heavy_atom_ang": -0.4, "binding_energy_eV": {"r²SCAN": 537.54, "HSE06": 537.55, "PBEsol": 537.55}, "shifts": [{"from": "the substrate's own line", "eV": {"r²SCAN": -0.43, "HSE06": -0.4, "PBEsol": -0.39}, "initial-state_part_in_r²SCAN_eV": 0.71, "final-state_part_in_r²SCAN_eV": -1.14}], "in_r²SCAN": {"bader_charge_without_and_with_the_hole_e": [-1.28, -0.8], "correction_for_the_hole's_images_already_included_eV": 2.11}}], "agreement_of_the_functionals": {"shifts_whose_sign_they_agree_on": 5, "shifts_whose_sign_they_disagree_on": 0, "their_mean_span": "0.07 eV, or 4% of the shifts' mean size"}, "clean_face's_top_atoms'_binding_energies_in_r²SCAN_eV": ["O bonded to H and Si, 0.3 Å deep: 538.52", "O bonded to 2 Si, 1.3 Å deep: 538.13", "O bonded to 2 Si, 1.9 Å deep: 538.04", "O bonded to 2 Si, 2.9 Å deep: 537.98"], "structure": {"about": "In Å, with z along the outward normal. The atoms with lines are numbered, and the rest of the species and the slab's nearest atoms follow.", "cell_ang": [[12.857, 0.0, 0.0], [-2.052, 12.692, 0.0], [0.0, 0.0, 21.0]], "atoms": ["V1 0.00 0.00 0.00", "Cl2 -1.70 0.22 1.36", "Cl3 0.78 2.03 0.43", "O4 1.95 -0.13 -1.14", "O5 -0.92 -0.31 -1.44", "Cl 0.84 -1.74 1.04", "H 2.29 -1.03 -1.06", "Si -1.37 -0.94 -2.89", "Si 2.37 0.69 -2.52", "H -1.09 2.96 -0.41", "O 1.07 1.57 -2.87", "O -0.90 0.15 -3.98", "O -0.59 -2.33 -3.04", "O 2.62 -0.44 -3.64", "H 1.93 -3.53 -0.70", "O -2.94 -1.25 -3.03", "O 3.65 1.66 -2.38", "O 2.35 -3.22 -1.51", "O -1.78 3.32 -0.99", "Si -0.13 1.59 -3.96"]}, "run_times": ["the ground state of a slab in VASP, in PBEsol and then r²SCAN and then HSE06, with its answer to a field (115 atoms): 5,619 s on 16 vCPUs (Intel Xeon).", "a core hole of a slab in VASP, in PBEsol and then r²SCAN and then HSE06, 5 runs (115 atoms): 1,746 to 3,183 s each on 16 vCPUs (AMD EPYC, Intel Xeon).", "a core hole of a slab in VASP, in r²SCAN and then HSE06 (115 atoms): 2,664 s on 16 vCPUs (AMD EPYC)."]}